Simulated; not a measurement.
{"material": "amorphous SiO₂/largely crystalline HfO₂ with an oxide layer of 75% Nb and 25% Ca", "family": "dipole layers between amorphous silica and largely crystalline hafnia", "design": {"dopant": "Ca", "codopant": "Nb", "share": 75}, "added_cations_1e14_per_cm2": {"Ca": 1.81, "Nb": 5.44}, "method": "Learned potentials made this structure. NEP89 quenched the two films, and PET-MAD relaxed them, and then, with every mass set to 25 u, melted the middle of the stack at 5000 K, held it at 3200 K for 4.5 ps, cooled it to 1400 K in 9 ps and then to 100 K, and relaxed it. r²SCAN at 500 eV (PAW, Γ point, dipole correction) then relaxed it for up to 12 steps, towards 0.12 eV/Å. Atoms tagged 0 stayed where the potentials put them, and those tagged 2 moved as one body. The undoped stacks' and crystalline oxides' values were calculated beforehand in the DFT code, with the same PAW files. A threshold shift is the vacuum step of a blank, which is the same stack with a layer of HfO₂, less this stack's.", "check_against_measurements": "This method missed its check: for six elements, differences between mean shifts were 0.32 V off, where 0.25 was allowed and predicting no change gives 0.44. That supports a large change's direction, and not its size. The other quantities are unchecked. No measured shift was compared for Ca. No measured shift was compared for Nb.", "limits": "There is no silicon channel, gate metal or fixed charge, and the layer was put at the interface by hand. The potentials have no explicit long-range electrostatics. PET-MAD's energies favour large dipoles more than r²SCAN's do, so it probably exaggerates differences between layers. The slab's free faces can set its gap. The melt's height is fixed by an assumed volume for each oxide, which the added thickness mostly repeats.", "note": "This is one small glass. Its step scatters from glass to glass by 0.6 to 1.2 V, depending on the layer, so only the mean of many is a prediction. A state's shares are as the DFT code divides it among the atoms, and another division would give other shares.", "zero_of_the_shifts": "The blank only adds HfO₂ to HfO₂, which should shift nothing, yet its vacuum step lies 0.26 ± 0.05 V from that of the stack with no layer, for an unknown cause. So the zero of these shifts is unsure by about that much, and those from the blank were mostly more negative than the measured ones.", "threshold_shift_of_all_cells_V": {"mean": -0.289, "standard_error": 0.073, "cells": 126, "mean_from_the_stack_with_no_layer": -0.029}, "r2SCAN": {"vacuum_step_hafnia_less_silica_eV": -2.025, "slab_gap_eV": 2.929, "highest_filled_state_shares": {"Si": 0.04, "O": 0.94, "Hf": 0.0, "Nb": 0.0, "Ca": 0.02}, "lowest_empty_state_shares": {"Si": 0.01, "O": 0.34, "Hf": 0.04, "Nb": 0.62, "Ca": 0.0}, "threshold_shift_V": 0.552, "largest_force_left_eV_per_angstrom": 0.178, "dopants": {"Ca": {"effective_coordination_number": 4.83, "oxygen_bond_angstrom": 2.3, "share_of_its_oxygens_on_Si": 0.27, "share_of_its_oxygens_on_Hf": 0.73}, "Nb": {"effective_coordination_number": 4.52, "oxygen_bond_angstrom": 1.928, "share_of_its_oxygens_on_Si": 0.08, "share_of_its_oxygens_on_Hf": 0.8}}, "Si_O_Si_bridges": 43, "oxygens_on_one_Si": 10, "O_O_bonds": 0}, "structure_from_the_learned_potentials": {"cell_angstrom": [10.5, 10.5, 29.0], "elements": "Si Si O O O O O Si O O Si O O O Si O O O Si O O Si Si O O O O Si O O O O Si O Si O Si O Si O O O O O Si O Si Si Si O O Si Si O O O O O O Si O O O O O Si O Si Si O Si O O O O Hf O Hf Hf Hf O O O O O O Hf Hf Hf O O O Hf Hf Hf O O O O O Hf O O O O Hf Hf O O Hf O Hf O O O Hf Hf O O O Hf Hf O O Hf O Hf Hf O Hf O Hf O O O O O O O O O O O O O O Nb Nb O O O Nb Nb O O O O Ca O Nb Nb O O O O Ca O O O", "tags": "0001110101000000110010010001101100011110110111111000000001011011000101102221221221121121121221121121222211112222121212121211112221221111111122221111111111111111111111111", "positions_angstrom": [[7.484, 8.54, 6.007], [7.099, 0.85, 5.996], [1.597, 6.34, 5.665], [5.188, 0.408, 11.838], [7.994, 4.261, 11.92], [8.645, 0.137, 11.354], [4.735, 9.194, 8.674], [0.011, 8.22, 12.483], [6.748, 2.186, 5.129], [0.58, 0.292, 10.383], [2.865, 2.581, 6.132], [6.34, 3.605, 7.24], [8.898, 7.745, 6.054], [1.711, 3.65, 5.695], [1.023, 4.974, 6.306], [5.766, 0.5, 6.895], [3.642, 6.6, 11.262], [8.344, 1.948, 13.333], [5.43, 6.338, 5.771], [4.28, 2.982, 5.492], [7.026, 2.123, 11.159], [6.027, 9.98, 8.146], [9.657, 0.68, 7.826], [9.884, 2.455, 11.179], [5.428, 6.012, 7.386], [2.886, 7.628, 7.622], [1.308, 4.886, 7.908], [2.786, 5.238, 10.905], [1.441, 5.862, 10.183], [9.919, 5.189, 6.114], [6.528, 0.277, 9.456], [1.349, 7.371, 12.212], [6.574, 5.019, 8.023], [10.076, 2.051, 8.62], [5.82, 3.424, 5.699], [3.593, 4.398, 9.732], [5.792, 1.208, 10.555], [9.856, 8.419, 10.986], [2.746, 7.935, 11.511], [6.456, 7.503, 5.341], [1.882, 2.487, 10.025], [9.437, 5.315, 9.879], [7.07, 8.876, 7.555], [3.272, 8.939, 12.65], [7.986, 5.276, 10.672], [6.766, 4.89, 9.628], [8.547, 1.7, 11.741], [4.715, 1.045, 13.258], [9.717, 9.895, 10.386], [3.097, 2.569, 7.731], [2.08, 8.963, 5.536], [1.762, 10.338, 6.366], [2.645, 7.499, 6.017], [8.332, 1.097, 7.016], [2.472, 10.2, 7.81], [7.482, 9.965, 5.195], [10.321, 6.966, 8.065], [2.584, 8.68, 10.048], [4.007, 6.961, 5.328], [0.354, 5.733, 9.047], [3.135, 0.972, 13.636], [2.395, 1.121, 5.611], [9.29, 9.953, 8.828], [4.57, 1.996, 9.842], [0.201, 0.15, 6.695], [9.241, 6.435, 6.944], [7.943, 5.784, 7.635], [0.412, 1.876, 10.05], [3.154, 8.936, 8.544], [0.489, 9.63, 13.097], [3.298, 2.87, 9.308], [5.884, 4.93, 5.043], [5.683, 4.342, 21.941], [5.685, 7.842, 21.934], [8.21, 0.849, 22.135], [5.282, 7.784, 19.83], [8.207, 7.847, 22.132], [4.426, 0.842, 23.518], [8.245, 2.729, 18.646], [9.676, 4.345, 23.53], [2.956, 7.839, 22.125], [5.072, 2.673, 13.142], [1.703, 2.533, 20.311], [0.436, 0.855, 21.936], [6.838, 6.025, 20.166], [1.523, 5.963, 20.203], [4.428, 4.34, 23.523], [5.587, 1.153, 16.422], [7.898, 6.158, 18.02], [5.716, 2.594, 23.898], [5.523, 0.518, 14.55], [0.432, 4.342, 21.947], [9.676, 7.845, 23.519], [5.575, 4.358, 19.835], [0.442, 4.195, 19.799], [3.277, 2.588, 23.952], [1.787, 4.141, 18.26], [6.909, 2.666, 20.29], [0.468, 9.597, 23.881], [1.516, 9.85, 20.328], [1.844, 9.593, 22.414], [0.434, 7.841, 21.936], [2.96, 0.845, 22.127], [3.277, 9.59, 23.939], [1.048, 8.107, 15.152], [7.85, 9.474, 18.267], [3.119, 2.488, 18.262], [2.46, 4.362, 12.172], [8.526, 6.1, 23.951], [9.68, 0.846, 23.521], [5.687, 0.852, 21.939], [1.84, 2.592, 22.426], [7.253, 5.174, 14.224], [5.716, 9.593, 23.885], [4.107, 7.426, 17.827], [7.092, 6.095, 22.423], [6.964, 3.327, 13.396], [8.208, 4.346, 22.144], [9.51, 0.043, 19.126], [3.278, 6.095, 23.949], [2.817, 5.946, 18.529], [7.095, 9.597, 22.422], [6.59, 7.822, 18.26], [9.264, 4.718, 18.779], [5.433, 0.704, 19.79], [9.722, 2.502, 19.999], [4.425, 7.84, 23.513], [1.84, 6.09, 22.426], [8.529, 9.596, 23.95], [2.182, 9.661, 14.154], [0.467, 6.097, 23.897], [7.092, 2.596, 22.428], [6.837, 4.176, 18.138], [9.367, 1.952, 17.125], [6.956, 9.689, 20.144], [9.1, 9.592, 16.516], [4.4, 9.516, 20.028], [4.199, 4.966, 15.072], [6.182, 9.622, 16.725], [1.37, 1.3, 18.16], [8.528, 2.595, 23.957], [5.716, 6.094, 23.89], [0.468, 2.592, 23.9], [2.957, 4.341, 22.141], [9.36, 7.481, 13.418], [7.454, 6.639, 11.551], [0.007, 0.441, 16.822], [7.583, 6.811, 13.456], [4.317, 0.776, 18.024], [6.472, 2.971, 15.598], [4.377, 2.587, 19.831], [5.257, 8.032, 16.272], [0.52, 0.864, 19.884], [6.175, 6.113, 16.578], [4.284, 4.501, 18.039], [9.03, 7.808, 18.642], [8.988, 6.615, 16.371], [0.455, 8.01, 19.672], [6.924, 1.094, 18.14], [5.336, 4.403, 16.296], [0.0, 7.826, 16.597], [4.209, 6.045, 20.072], [0.8, 9.314, 17.619], [4.057, 2.61, 16.405], [3.828, 8.721, 15.431], [2.925, 3.362, 13.92], [1.148, 6.78, 17.686], [6.389, 7.788, 14.467], [1.069, 0.601, 15.372]]}, "structure_after_r2SCAN": {"cell_angstrom": [10.5, 10.5, 29.0], "elements": "Si Si O O O O O Si O O Si O O O Si O O O Si O O Si Si O O O O Si O O O O Si O Si O Si O Si O O O O O Si O Si Si Si O O Si Si O O O O O O Si O O O O O Si O Si Si O Si O O O O Hf O Hf Hf Hf O O O O O O Hf Hf Hf O O O Hf Hf Hf O O O O O Hf O O O O Hf Hf O O Hf O Hf O O O Hf Hf O O O Hf Hf O O Hf O Hf Hf O Hf O Hf O O O O O O O O O O O O O O Nb Nb O O O Nb Nb O O O O Ca O Nb Nb O O O O Ca O O O", "tags": "0001110101000000110010010001101100011110110111111000000001011011000101102221221221121121121221121121222211112222121212121211112221221111111122221111111111111111111111111", "positions_angstrom": [[7.484, 8.54, 6.007], [7.099, 0.85, 5.996], [1.597, 6.34, 5.665], [5.476, 0.584, 11.768], [8.066, 4.751, 12.019], [8.782, 0.173, 11.349], [4.735, 9.194, 8.674], [0.223, 8.262, 12.425], [6.748, 2.186, 5.129], [0.683, 0.345, 10.318], [2.865, 2.581, 6.132], [6.34, 3.605, 7.24], [8.898, 7.745, 6.054], [1.711, 3.65, 5.695], [1.023, 4.974, 6.306], [5.766, 0.5, 6.895], [3.785, 6.638, 11.135], [8.522, 2.106, 13.23], [5.43, 6.338, 5.771], [4.28, 2.982, 5.492], [7.261, 2.289, 10.991], [6.027, 9.98, 8.146], [9.657, 0.68, 7.826], [10.011, 2.534, 11.128], [5.428, 6.012, 7.386], [2.886, 7.628, 7.622], [1.308, 4.886, 7.908], [2.891, 5.287, 10.832], [1.501, 5.891, 10.174], [9.919, 5.189, 6.114], [6.611, 0.325, 9.39], [1.56, 7.396, 12.223], [6.574, 5.019, 8.023], [10.076, 2.051, 8.62], [5.82, 3.424, 5.699], [3.664, 4.462, 9.633], [5.983, 1.362, 10.444], [10.07, 8.452, 10.934], [2.906, 7.961, 11.445], [6.456, 7.503, 5.341], [1.973, 2.541, 10.006], [9.501, 5.325, 9.837], [7.07, 8.876, 7.555], [3.521, 9.013, 12.49], [8.044, 5.488, 10.555], [6.802, 4.923, 9.634], [8.699, 1.747, 11.669], [4.997, 1.289, 13.134], [9.842, 9.923, 10.36], [3.097, 2.569, 7.731], [2.08, 8.963, 5.536], [1.762, 10.338, 6.366], [2.645, 7.499, 6.017], [8.332, 1.097, 7.016], [2.472, 10.2, 7.81], [7.482, 9.965, 5.195], [10.321, 6.966, 8.065], [2.571, 8.697, 10.026], [4.007, 6.961, 5.328], [0.412, 5.759, 9.032], [3.433, 1.155, 13.464], [2.395, 1.121, 5.611], [9.33, 9.952, 8.832], [4.707, 2.113, 9.792], [0.201, 0.15, 6.695], [9.241, 6.435, 6.944], [7.943, 5.784, 7.635], [0.506, 1.925, 9.993], [3.154, 8.936, 8.544], [0.712, 9.698, 12.98], [3.38, 2.918, 9.274], [5.884, 4.93, 5.043], [6.323, 4.823, 21.692], [6.326, 8.323, 21.685], [8.851, 1.33, 21.886], [5.862, 8.262, 19.618], [8.848, 8.328, 21.883], [5.067, 1.323, 23.269], [8.82, 3.181, 18.404], [10.317, 4.825, 23.281], [3.597, 8.32, 21.876], [5.293, 2.929, 13.0], [2.315, 3.0, 20.045], [1.076, 1.336, 21.688], [7.453, 6.476, 19.926], [2.138, 6.433, 19.979], [5.068, 4.821, 23.275], [6.034, 1.528, 16.254], [8.406, 6.587, 17.858], [6.357, 3.075, 23.649], [5.871, 0.854, 14.407], [1.072, 4.823, 21.698], [10.317, 8.326, 23.27], [6.15, 4.813, 19.585], [1.015, 4.675, 19.558], [3.917, 3.069, 23.704], [2.333, 4.607, 18.021], [7.526, 3.13, 20.048], [1.108, 10.078, 23.632], [2.137, 10.332, 20.076], [2.485, 10.074, 22.165], [1.075, 8.322, 21.687], [3.601, 1.326, 21.879], [3.918, 10.071, 23.69], [1.482, 8.326, 14.985], [8.4, 9.918, 18.042], [3.671, 2.968, 18.073], [2.65, 4.429, 12.128], [9.167, 6.581, 23.703], [10.32, 1.327, 23.273], [6.328, 1.333, 21.69], [2.481, 3.073, 22.178], [7.2, 5.358, 14.267], [6.356, 10.074, 23.637], [4.612, 7.95, 17.659], [7.733, 6.576, 22.174], [7.169, 3.501, 13.348], [8.848, 4.826, 21.895], [10.092, 0.484, 18.909], [3.918, 6.576, 23.701], [3.4, 6.401, 18.309], [7.736, 10.078, 22.173], [7.155, 8.28, 18.065], [9.818, 5.164, 18.582], [6.028, 1.18, 19.583], [10.334, 2.96, 19.734], [5.066, 8.32, 23.264], [2.48, 6.57, 22.177], [9.17, 10.077, 23.701], [2.482, 9.858, 13.935], [1.107, 6.578, 23.649], [7.733, 3.077, 22.18], [7.403, 4.619, 17.879], [9.892, 2.358, 16.892], [7.56, 10.151, 19.938], [9.604, 9.982, 16.312], [5.007, 9.991, 19.844], [4.504, 5.356, 14.947], [6.682, 10.013, 16.481], [1.918, 1.758, 17.882], [9.169, 3.076, 23.708], [6.356, 6.575, 23.641], [1.109, 3.073, 23.652], [3.597, 4.822, 21.892], [9.552, 7.46, 13.287], [7.601, 6.961, 11.242], [0.522, 0.833, 16.596], [7.765, 6.85, 13.164], [4.823, 1.227, 17.88], [6.928, 3.235, 15.45], [4.985, 3.07, 19.624], [5.714, 8.448, 16.044], [1.117, 1.33, 19.625], [6.572, 6.581, 16.437], [4.839, 4.935, 17.812], [9.603, 8.246, 18.415], [9.492, 6.945, 16.213], [1.04, 8.496, 19.439], [7.456, 1.501, 17.931], [5.838, 4.857, 15.978], [0.458, 8.171, 16.456], [4.818, 6.495, 19.842], [1.332, 9.732, 17.377], [4.508, 3.015, 16.177], [4.262, 9.074, 15.209], [3.196, 3.559, 13.935], [1.672, 7.189, 17.522], [6.745, 7.996, 14.156], [1.445, 0.938, 15.064]]}, "run_times": ["melt and quench of 2 cells with the learned potential PET-MAD, 64 runs (169 atoms): 3,051 to 6,367 s each on 4 vCPUs (AMD EPYC).", "r²SCAN relaxation, 128 runs (169 atoms): 98 to 828 s each on 16 vCPUs (AMD EPYC, Intel Xeon).", "HSE06 single point, 3 runs (169 atoms): 492 to 898 s each on 16 vCPUs (AMD EPYC, Intel Xeon)."]}